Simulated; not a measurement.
{"formula": "ZnScF5", "space_group": "C2/c", "property": "Seebeck coefficient against doping and temperature", "of": {"carriers": "electrons"}, "method": {"name": "Boltzmann equation at a constant relaxation time, on r²SCAN's bands with spin–orbit coupling", "program": "The DFT code and BoltzTraP2 26.3.1", "known_error": "In our only tests with gaps over 1 eV in r²SCAN, on three oxides and TiCoSb, whose gaps reach 2.2 eV, it fell short of all 14 measured coefficients, typically by a third."}, "notes": ["BoltzTraP2 interpolated the bands from 116 k-points that symmetry leaves distinct, and misses further points near the edges by about 1 meV.", "Each mass is that of one parabolic band with as many electrons and the same conductivity or Seebeck coefficient.", "The values without an axis are for grains of all orientations side by side. In so low a symmetry the axes are the conductivity's principal ones, which are found anew at each doping and temperature.", "While one sign of carrier conducts, the coefficient depends on how the relaxation time changes with energy, and not on its length. The second set of values has scattering in proportion to the density of states, which in doped crystals missed measurements by more, nearly always falling short, and sometimes had the wrong sign.", "The highest power factor is sought among the dopings of 10¹⁷ to 10²¹ per cm³ that give the coefficient the carriers' own sign, and leave the Fermi level within 0.5 eV of the gap.", "Doping only moves the Fermi level in the static crystal's bands, which is crude at 10²¹ per cm³. Phonon drag and polarons are left out, and whether the crystal can be so doped or so heated isn't calculated.", "The remaining notes are on the crystal's structure and ground state.", "The gap of a halide in r²SCAN is typically 25 to 35% too narrow, by our tests."], "caution": "The crystal's structure or ground state is in some doubt; see the notes after the results.", "values": {"net_doping_per_cm3": [1e+18, 1e+19, 1e+20, 1e+21], "seebeck_coefficient_microvolt_per_K": {"300 K": [-456, -262, -97, -46], "600 K": [-572, -375, -195, -89], "900 K": [-683, -485, -294, -140]}, "seebeck_coefficient_with_scattering_by_density_of_states_microvolt_per_K": {"300 K": [-401, -210, -55, 70], "600 K": [-506, -309, -127, 18], "900 K": [-605, -407, -214, -42]}, "seebeck_coefficient_by_axis_microvolt_per_K": {"best conducting": {"300 K": [-455, -260, -94, -100], "600 K": [-596, -401, -231, -143], "900 K": [-727, -530, -340, -186]}, "second": {"300 K": [-455, -261, -104, 10], "600 K": [-561, -362, -174, -35], "900 K": [-650, -452, -259, -91]}, "third": {"300 K": [-459, -265, -95, 10], "600 K": [-556, -360, -175, -35], "900 K": [-651, -453, -259, -90]}}, "conductivity_over_relaxation_time_1e18_per_ohm_m_s": {"300 K": [0.035, 0.35, 3.1, 11], "600 K": [0.023, 0.22, 1.9, 8.2], "900 K": [0.0096, 0.095, 0.88, 5.4]}, "conductivity_over_relaxation_time_by_axis_1e18_per_ohm_m_s": {"best conducting": {"300 K": [0.038, 0.37, 3.3, 17], "600 K": [0.024, 0.24, 2.1, 12], "900 K": [0.012, 0.12, 1.1, 8.4]}, "second": {"300 K": [0.034, 0.33, 3.1, 8.4], "600 K": [0.023, 0.23, 1.9, 6.4], "900 K": [0.0088, 0.087, 0.79, 4.1]}, "third": {"300 K": [0.033, 0.33, 3.0, 7.7], "600 K": [0.021, 0.2, 1.7, 5.8], "900 K": [0.0079, 0.078, 0.71, 3.7]}}, "fermi_level_above_the_conduction_band_bottom_eV": {"300 K": [-0.07, -0.01, 0.09, 0.25], "600 K": [-0.22, -0.1, 0.03, 0.19], "900 K": [-0.44, -0.26, -0.08, 0.12]}, "conductivity_mass_in_electron_masses": {"300 K": [0.81, 0.81, 0.9, 2.6], "600 K": [1.2, 1.3, 1.5, 3.4], "900 K": [2.9, 3.0, 3.2, 5.2]}, "seebeck_mass_in_electron_masses": {"300 K": [0.75, 0.75, 0.75, 1.5], "600 K": [0.92, 0.92, 0.99, 1.6], "900 K": [1.4, 1.5, 1.5, 1.8]}, "highest_power_factor_over_relaxation_time_1e10_W_per_m_K2_s": {"300 K": 3.3, "600 K": 7.6, "900 K": 11}, "doping_at_that_power_factor_per_cm3": {"300 K": 5e+19, "600 K": 2e+20, "900 K": 6e+20}, "seebeck_coefficient_at_that_power_factor_microvolt_per_K": {"300 K": -145, "600 K": -155, "900 K": -170}, "gap_of_these_bands_eV": 6.18}, "structure": {"cell": {"a": 8.631, "b": 6.318, "c": 7.727, "beta": 117.02}, "sites": [["Zn", "4e", 0, 0.5181, 0.25], ["Sc", "4a", 0, 0, 0], ["F", "4e", 0, 0.8875, 0.25], ["F", "8f", 0.0319, 0.3033, 0.4527], ["F", "8f", 0.2448, 0.445, 0.8562]], "relaxed_in": "r²SCAN", "starting_structure": "a calculated one from the Alexandria database"}, "ground_state": {"method": "r²SCAN", "program": "dft", "energy_above_hull_meV_per_atom": 63, "magnetic_order": "none"}, "notes_on_the_results": {"notes": ["The bands have a gap of 6.18 eV, against a gap of 6.19 eV without spin–orbit coupling.", "Within 0.3 eV of their bottom, the conduction bands have minima at Γ (one valley).", "The remaining notes are on the crystal's structure and ground state.", "The crystal's relaxation moved far from the starting structure."]}, "run_times": {"this_property": ["r²SCAN+SOC single point with band energies, 2 runs (14 atoms, 60 k-points): 25 s (bands at 72 k-points) and 25 s (bands at 68 k-points) on 16 vCPUs (Intel Xeon).", "BoltzTraP2, band interpolation and Boltzmann transport (14 atoms, 19 bands, 116 irreducible k-points): 5 s on 4 vCPUs (AMD EPYC).", "BoltzTraP2, band interpolation and search for valleys (14 atoms, 19 bands, 116 irreducible k-points): 2 s on 4 vCPUs (AMD EPYC).", "Together these used 14 vCPU-minutes."]}}